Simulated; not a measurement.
{"formula": "Ti3Fe4Al", "space_group": "P4/mmm", "property": "plasma frequency and Fermi velocity", "method": {"name": "r²SCAN", "program": "The DFT code and BoltzTraP2 26.3.1", "known_error": "In our tests on 28 metals, its plasma frequencies missed the measured ones by 13% in the median and were mostly too high, most of all in the magnets Fe and FeSn, at 1.7 and 2.6 times the measured."}, "notes": ["BoltzTraP2 interpolated the bands from 507 irreducible k-points. The sums over the Fermi surface are at 300 K, without spin–orbit coupling. The plasma frequency is Drude's, unscreened. All electrons are taken to have one mean free path λ, which isn't calculated. Correlations that make electrons heavier are left out.", "The remaining notes are on the crystal's structure and ground state.", "r²SCAN puts the magnetic metals Cr, Fe and Co too low in energy beside many of their compounds, so one that has been made can seem unstable, most of all where that element is among its competing phases."], "structure": {"cell": {"a": 2.919, "c": 11.601}, "sites": [["Ti", "1a", 0, 0, 0], ["Ti", "2g", 0, 0, 0.2564], ["Fe", "2h", 0.5, 0.5, 0.1252], ["Fe", "2h", 0.5, 0.5, 0.3755], ["Al", "1b", 0, 0, 0.5]], "relaxed_in": "r²SCAN", "starting_structure": "a calculated one from the Alexandria database"}, "values": {"plasma_frequency_eV": 3.83, "rms_fermi_velocity_1e5_m_per_s": 4.65, "resistivity_times_mean_free_path_1e-16_ohm_m2": 16.3, "lowest_plasma_frequency_eV": 2.89, "highest_plasma_frequency_eV": 4.22, "resistivity_times_mean_free_path_along_best_axis_1e-16_ohm_m2": 13.7, "resistivity_times_mean_free_path_along_worst_axis_1e-16_ohm_m2": 26.4}, "ground_state": {"method": "r²SCAN", "program": "dft", "energy_above_hull_meV_per_atom": 68, "magnetic_order": "none"}, "notes_on_the_results": {"notes": ["The plasma frequency is 4.22 eV in the ab plane and 2.89 along c, with a root mean square of 3.83. On their own k-mesh, these sums have 0.32 states per eV and atom at the Fermi level.", "The resistivity times λ is 13.7 × 10⁻¹⁶ Ω m² in the ab plane and 26.4 along c, with a harmonic mean of 16.3."]}, "run_times": {"this_property": ["r²SCAN single point with band energies, 2 runs (8 atoms, 484 k-points): 12 s (bands at 84 k-points) and 16 s (bands at 198 k-points) on 4 vCPUs (AMD EPYC).", "r²SCAN single point with band energies, 3 runs (8 atoms, 484 k-points): from 7 s to 12 s (both of those: bands at 320 k-points) on 16 vCPUs (AMD EPYC), summing to 28 s.", "BoltzTraP2, band interpolation and Boltzmann transport, 3 runs (8 atoms, 7 bands): from 5 s (84 irreducible k-points) to 6 s (507 irreducible k-points) on 4 vCPUs (Intel Xeon), summing to 16 s.", "Together these used 10 vCPU-minutes."]}}